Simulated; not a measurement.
{"formula": "La4Mg3Ga", "space_group": "P4/mmm", "property": "Bader charges", "method": {"name": "r²SCAN, with Bader's analysis of the density", "program": "our DFT code", "known_error": "In our tests on over 100 crystals, our DFT code's and VASP's mean charges of an element differed by 0.01 e in the median, and by about 0.3 e at most, in perchlorates, where our DFT code's match a calculation with all the electrons."}, "notes": ["Sites are numbered by element in the order of the structure's list, and are given only where an element's atoms differ by 0.05 e or more.", "A Bader charge is not an oxidation state: in a salt it's usually smaller, and in an alloy it also counts how the atoms share the space.", "Our own script averages the atoms' charges, and gives any maximum of the density on a bond between two like atoms of a non-metal or metalloid to those atoms.", "Electrons between the atoms, as in an electride, count as an atom's unless the density has a maximum there."], "values": {"mean_charges_e": {"La": 0.8, "Mg": -0.57, "Ga": -1.5}, "charges_of_unlike_sites_e": {"La1": 0.64, "La2": 0.97, "Mg1": -0.62, "Mg2": -0.55}, "mean_basin_volumes_Å3": {"La": 30.5, "Mg": 29.5, "Ga": 32.0}}, "structure": {"cell": {"a": 3.898, "c": 15.941}, "sites": [["La", "2g", 0, 0, 0.1292], ["La", "2g", 0, 0, 0.3907], ["Mg", "1c", 0.5, 0.5, 0], ["Mg", "2h", 0.5, 0.5, 0.2559], ["Ga", "1d", 0.5, 0.5, 0.5]], "relaxed_in": "r²SCAN", "starting_structure": "a calculated one from the Alexandria database"}, "ground_state": {"method": "r²SCAN", "program": "our DFT code", "energy_above_hull_meV_per_atom": 30, "magnetic_order": "none"}, "run_times": {"this_property": ["Our DFT code, r²SCAN single point with Bader charges (8 atoms, 392 k-points): 28 s on 4 vCPUs (AMD EPYC)."]}}